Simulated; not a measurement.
{"material": "amorphous Ge₁₅Se₆₅Te₂₀", "family": "selector and phase-change alloys", "design": {"base": "Se", "second": "Ge", "second_percent": 15, "third": "Te", "third_percent": 20, "fourth": null, "fourth_percent": 0}, "nominal_atomic_percent": {"Ge": 15.0, "Se": 65.0, "Te": 20.0}, "method": "A learned potential (a NEP) cooled 6 melts of about 100 atoms (starting temperature 1200 K) at 0.7 K/ps, under 0.3 GPa, and another, PET-MAD, annealed them. r²SCAN+rVV10 then relaxed each glass's atoms and volume at 0 K. The melts were cooled under a load, which was chosen to bring six trial glasses near their measured densities. So fast a quench leaves more disorder than a real glass has, and the composition may really crystallise or unmix. The cells were relaxed in r²SCAN+rVV10 at one k-point, without spin, first by VASP and then more tightly by our DFT code, which moved a cell's atoms by up to 0.91 Å. The density, the neighbours, the spectrum and HSE06's levels are our DFT code's, of the cells as it left them. The moduli, the formation energy and any dielectric constant are VASP's, of the cells as VASP had left them. A cell counts as relaxed if no force is over 0.15 eV/Å. A learned potential proposes how the ions follow a strain or a field, and directions in which it slides are pinned. That can leave one cell's modulus a fifth too high. The moduli are Voigt's averages, an upper bound. Neighbours are counted within 0.4 Å of the sum of their covalent radii but not across four-membered rings, and their means are over the atoms. The mean bond length averages each kind of bond's median. The formation energy is from the elements' crystals and molecules, whose runs had their own cutoff and k-meshes, with no correction. The electrons' responses are plain r²SCAN's. The spectrum is our DFT code's, of independent electrons on a 2×2×2 mesh, with the empty bands raised by HSE06's shift. Tauc's line is fitted where α is 100,000 to 400,000 per cm. The index is at 1550 nm, from that spectrum alone. The index leaves out the defects' absorption, below the Tauc gap or under 0.25 eV in r²SCAN. From that cut up to the foot of the range of Tauc's fit, or to 0.2 eV above the cut if that is higher, ε₂ is capped by a curve of Tauc's form, (1 − cut/E)², which is scaled to meet the spectrum there, so that ε₂ falls to zero with no step. That shape is a choice. The index's standard error holds the cut and the cap still. A nearly gapless cell's index can be a fifth from the others'. The gap between a cell's HSE06 levels is left out where its gap at Γ in r²SCAN+rVV10 is under 0.25 eV, as such a cell may have a lower state with spin. In plain r²SCAN the mean gap of the cells whose HSE06 gaps are given is 0.72 eV at Γ, but 0.67 eV on the spectrum's mesh, so a gap at Γ can overstate a cell's band gap.", "check_against_measurements": {"summary": "Against measurements on chalcogenide films and glasses, this method's mean error, and its root-mean-square error in a change, were: density 3% low and 4% (32 cases, and 1 with no value); Young's modulus 14% low and 20% (32 cases); index 7% high and 11% (18 cases); dielectric constant κ 4% high and 24% (8 cases, and 2 with no value); Tauc gap 22% low and 29% (27 cases). Over amorphous materials of all sorts, they were 1% high and 2% for 50 bond lengths, and 1% high and 13% for 53 coordination numbers. Between like materials the Tauc gap did no better than predicting no change. There were too few cases to judge dielectric constant κ. No formation energy or thermal conductivity was compared. The check didn't have the cap on the spectrum, or our DFT code's relaxation, spectra and levels, so the errors with those are untested.", "properties": {"density": {"bar": "met", "least_change_taken_as_resolved": "10%"}, "Young's modulus": {"bar": "missed, with an error in a change of 20%, against a bar of 13% and 44% for predicting no change", "least_change_taken_as_resolved": "22%"}, "refractive index": {"bar": "missed, with an error in a change of 11%, against a bar of 3.5% and 22% for predicting no change", "least_change_taken_as_resolved": "13%"}, "mean bond length": {"bar": "missed, with an error in a change of 2.7% among films, against a bar of 2% and 22% for predicting no change", "least_change_taken_as_resolved": "4%"}, "mean coordination number": {"bar": "missed, with an error in a change of 13% (15% among films), against a bar of 10% and 69% for predicting no change", "least_change_taken_as_resolved": "17%"}}, "failed": {"Tauc gap, between like materials": "an error in a change of 29%, against a bar of 9% and 24% for predicting no change"}}, "density_g_per_cm3": {"mean": 4.628, "standard_error": 0.029, "cells": 6}, "youngs_modulus_gpa": null, "refractive_index": {"mean": 2.983, "standard_error": 0.03, "cells": 6}, "static_dielectric_constant": {"mean": 13.453, "standard_error": 0.747, "cells": 3}, "tauc_gap_ev": {"mean": 1.126, "standard_error": 0.039, "cells": 6}, "mean_coordination": {"mean": 2.347, "standard_error": 0.018, "cells": 6}, "mean_bond_length_angstrom": {"mean": 2.457, "standard_error": 0.003, "cells": 6}, "formation_energy_ev_per_atom": {"mean": -0.039, "standard_error": 0.003, "cells": 6}, "reuss_lower_bound_on_youngs_modulus_gpa": null, "neighbours": {"Ge": {"Se": {"number": 3.944, "median_distance_angstrom": 2.385}, "Te": {"number": 0.056, "median_distance_angstrom": 2.617}}, "Se": {"Ge": {"number": 0.91, "median_distance_angstrom": 2.385}, "Se": {"number": 0.6, "median_distance_angstrom": 2.361}, "Te": {"number": 0.49, "median_distance_angstrom": 2.577}}, "Te": {"Ge": {"number": 0.042, "median_distance_angstrom": 2.617}, "Se": {"number": 1.592, "median_distance_angstrom": 2.577}, "Te": {"number": 0.6, "median_distance_angstrom": 2.822}}}, "spectrum": {"note": "Near and below the gap it includes the defect states that so fast a quench leaves. There one cell's transition can dominate, and so coarse a mesh can exaggerate it. Points that those lowest transitions dominate are left out.", "photon_energy_ev": [0.1, 1.1, 1.6, 2.1, 2.6, 3.1, 3.6, 4.1], "epsilon_2": [0.0, 0.824, 2.322, 5.522, 7.753, 9.076, 9.034, 7.798]}, "each_cells_hse06_gap_between_levels_at_gamma_ev": [1.422, 1.466, null, 0.879, 0.701, 1.073], "hse06_shift_of_the_spectrum_ev": 0.447, "each_cells_refractive_index": [2.84, 3.048, 2.984, 2.97, 3.027, 3.023], "notes_on_the_results": {"why_null": "Values of youngs_modulus_gpa and reuss_lower_bound_on_youngs_modulus_gpa that aren't known to be sound are left out.", "remarks": ["Cell 3 gave no response to a field. As VASP had left it, its gap in r²SCAN is under 0.25 eV, which is too narrow for a finite field.", "HSE06's highest filled and lowest empty levels at Γ may be a defect's.", "HSE06's shift is how much further apart it puts the six levels on each side of the gap, on average, than r²SCAN does.", "Tauc's line is fitted to the cells' mean r²SCAN spectrum of independent electrons, raised by HSE06's shift, where α is 100,000 to 400,000 cm⁻¹.", "The cells that have a spectrum have a mean density of 4.628 g/cm³.", "The index depends on the place and the shape of its cut. With a linear ramp from 0.2 eV below the cut to 0.2 eV above it, in place of the cap, it would be 3.005."]}, "run_times": ["melt and quench on a learned NEP in LAMMPS, and an anneal on PET-MAD-S 1.6, 6 runs (100 atoms): 662 to 732 s each on 4 vCPUs (Intel Xeon).", "r²SCAN+rVV10 relaxation in our DFT code, 6 runs (100 atoms): 109 to 381 s each on 8 vCPUs (AMD EPYC, Intel Xeon).", "r²SCAN optical spectrum and HSE06 levels in our DFT code, 6 runs (100 atoms): 119 to 710 s each on 16 vCPUs (AMD EPYC, Intel Xeon)."]}